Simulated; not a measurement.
{"formula": "ScMg14Zr", "space_group": "P4/mmm", "property": "optical response and colour of a metal", "method": {"name": "r²SCAN", "program": "dft", "known_error": "In our tests on 21 metals, its reflectance near 633 nm missed the measured one by 4 percentage points in the median, but by 19 to 28 in copper, TiN and AuAl₂, and in an earlier test by 38 in VN."}, "notes": ["The spectrum is that of independent particles, without local fields or spin–orbit coupling. The free electrons' damping isn't calculated, but taken as 0.1 eV. The transitions between bands are smeared by 0.1 eV, and their lifetimes, which would smooth peaks and dips, are left out.", "A reflectance is a flat surface's at normal incidence, and the colour is that of its mirror reflection in daylight. They and ε are means over polarisations. The film is free-standing and has that mean ε, and the sunlight is AM1.5G. The sphere is far smaller than the wavelength, and a value for a range is a mean over photon energy. The dip is the lowest clear local minimum from 390 to 750 nm, and its place is only rough.", "The lowest plasmon is taken as the first energy at which ε₁ rises through zero with an ε₂ under 2, or under 5 if that zero is sharp. The strongest peak of energy loss can lie far higher. Over 8 eV ε₁ often grazes zero, so the plasmon can be many eV wide, and another zero could have counted. Its energy hasn't been tested against measurement."], "values": {"unscreened_plasma_energy_of_free_electrons_eV": 3.67, "least_unscreened_plasma_energy_over_polarisations_eV": 3.3, "polarisation_of_plasmon_and_onset": "across c", "lowest_plasmon_eV": 11.45, "interband_onset_eV": null, "reflectance_percent": {"450 nm": 69, "550 nm": 71, "633 nm": 75, "650 nm": 74}, "permittivity_at_633_nm": {"ε1": -19, "ε2": 21}, "dip_in_reflectance": {"wavelength_nm": 490, "reflectance_percent": 67}, "interband_ε2": {"0.5 eV": 76, "0.75 eV": 79, "1 eV": 59, "1.25 eV": 43, "1.5 eV": 39, "2 eV": 20, "3 eV": 11, "5 eV": 1.6}, "plasmonic_quality_−ε1/ε2_at_633_nm": 0.9, "colour_CIELAB": {"L*": 87, "a*": 2, "b*": 2, "C*": 3}, "sunlight_absorbed_by_an_opaque_piece_percent": 28, "daylight_through_a_10_nm_film_percent": 22, "width_of_hyperbolic_range_eV": 0.0, "absorption_of_a_small_sphere_in_water_um2_per_um3": {"400 to 700 nm": 13, "700 to 1350 nm": 3.1}, "mean_interband_ε2_from_800_to_2500_nm": 58}, "structure": {"cell": {"a": 6.825, "c": 7.68}, "sites": [["Sc", "1a", 0, 0, 0], ["Mg", "1b", 0, 0, 0.5], ["Mg", "1d", 0.5, 0.5, 0.5], ["Mg", "2e", 0, 0.5, 0.5], ["Mg", "2f", 0, 0.5, 0], ["Mg", "8r", 0.2522, 0.2522, 0.2528], ["Zr", "1c", 0.5, 0.5, 0]], "relaxed_in": "r²SCAN", "starting_structure": "a calculated one from the Alexandria database"}, "ground_state": {"method": "r²SCAN", "program": "dft", "energy_above_hull_meV_per_atom": 31, "magnetic_order": "none", "kind_of_order_is_decided_in_this_method": false}, "notes_on_the_results": {"notes": ["The free electrons' plasma energy is 3.67 eV (3.8 across c and 3.3 along c). The plasmon is given for light polarised across c, where the crystal conducts best. With the transitions between bands, the lowest plasmon lies at 11.45 eV, where that polarisation's ε₁ rises through zero and ε₂, with the free electrons' part, is 0.12.", "For light polarised across c, the ε₂ of the transitions between bands is already over 1 at 0.3 eV, the lowest energy that is looked at, so no onset is given. A clear window, in which it stays under 1 just above the plasmon, is looked for only where the plasmon lies under 5 eV.", "At 633 nm, depending on the polarisation, it reflects 72% across c and 79% along c, a contrast of 7 points.", "The absorption of a small sphere of it in water has no strong, clear peak between 0.5 and 5 eV, but rises to 196 μm² per μm³ by 5 eV. The sphere's plasmon needs ε₁ near −3.5 and a small ε₂.", "From 0.50 eV to 0.77 eV, ε₁ is negative for one polarisation and positive for another. But to count as hyperbolic it has to be larger in size than ε₂ in both, and no such range is 0.05 eV wide. Within that stretch it comes nearest at 0.60 eV, where ε is −16 + 72i across c and 13 + 101i along c."]}, "run_times": {"this_property": ["r²SCAN single point with independent-particle optics (16 atoms, 192 k-points, 48-point k-mesh for the optics, 195 bands, k·p interpolation between the k-points): 2.0 min on 4 vCPUs (AMD EPYC)."]}}